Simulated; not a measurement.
{"formula": "Cs3TlO3", "space_group": "C2/m", "property": "band gap", "method": {"name": "HSE06, without phonons or spin–orbit coupling, but for the values that name the coupling", "program": "dft", "known_error": "In our tests on 150 semiconductors to which it gave 1 to 4 eV, HSE06 missed the measured gap by 0.3 eV on average, and was up to about 1 eV too narrow in ionic ones."}, "notes": ["The change that spin–orbit coupling makes to the gap is from HSE06 made self-consistent with it.", "Coordinates of k are in the reciprocal axes of the conventional cell."], "caution": "The crystal's structure or ground state is in some doubt; see the notes after the results.", "structure": {"cell": {"a": 8.021, "b": 12.242, "c": 7.321, "beta": 101.96}, "sites": [["Cs", "4g", 0, 0.1924, 0], ["Cs", "4h", 0, 0.2578, 0.5], ["Cs", "4i", 0.3667, 0, 0.1569], ["Tl", "4i", 0.1812, 0, 0.6515], ["O", "4i", 0.096, 0, 0.3419], ["O", "8j", 0.1978, 0.3558, 0.2243]], "relaxed_in": "r²SCAN+rVV10", "starting_structure": "a calculated one from the Materials Project"}, "values": {"band_gap_eV": 3.05, "gap_type": "indirect", "valence_top_at": "zone-boundary point k = (0, 1, 0.5)", "conduction_bottom_at": "Γ", "least_direct_gap_eV": 3.11, "least_direct_gap_at": "Γ", "band_gap_with_spin_orbit_eV": 3.06, "least_direct_gap_with_spin_orbit_eV": 3.11}, "ground_state": {"method": "r²SCAN+rVV10", "program": "dft", "energy_above_hull_meV_per_atom": 10, "band_gap_eV": 2.09, "band_gap_with_spin_orbit_eV": 2.09, "magnetic_order": "none"}, "notes_on_the_results": {"notes": ["The remaining notes are on the crystal's structure and ground state.", "The crystal lies 10 meV per atom above another structure of this formula, one from the Materials Project in space group P2_1/c."]}, "run_times": {"this_property": ["HSE06 single point with band energies, 2 runs (14 atoms): 15 s (12 k-points, bands at 1 k-point) and 17 s (30 k-points, bands at 5 k-points) on 16 vCPUs (Intel Xeon).", "HSE06+SOC single point with band energies (14 atoms, 12 k-points, bands at 1 k-point): 74 s on 16 vCPUs (Intel Xeon).", "Together these used 28 vCPU-minutes."]}}